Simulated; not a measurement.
{"formula": "Pb3O4", "space_group": "Pbam", "property": "elastic stiffness", "method": {"name": "r²SCAN, from the stresses under strains of about 1% with the atoms relaxed, at 0 K", "program": "dft", "known_error": "In our tests of r²SCAN on semiconductors and insulators without moments, the bulk modulus was typically 6% from the measured one (167 crystals), and the shear modulus 4%, mostly too high (57)."}, "notes": ["The constants are the independent ones, in Voigt's notation, with x along a and y in the plane of a and b.", "The first three moduli are a polycrystal's, as Hill's means of Reuss's and Voigt's bounds, and they give the sound speeds and the Debye temperature. The hydrostatic bulk modulus is a single crystal's, in the limit of zero pressure. The minimum conductivity is Cahill's estimate of what vibrations alone would carry in the same solid fully disordered, at high temperature, and isn't the crystal's.", "An elastically stable crystal can still have unstable vibrations.", "The values leave out spin–orbit coupling.", "The remaining notes are on the crystal's structure and ground state.", "The gap in r²SCAN is typically 20 to 30% too narrow, by our tests."], "caution": "The crystal's structure or ground state is in some doubt; see the notes after the results.", "values": {"bulk_modulus_GPa": 43.6, "shear_modulus_GPa": 24.2, "young_modulus_GPa": 61.2, "poisson_ratio": 0.27, "elastically_stable": true, "elastic_constants_GPa": {"C11": 54.2, "C12": 13.7, "C13": 14.6, "C22": 103, "C23": 37.0, "C33": 148, "C44": 20.6, "C55": 11.6, "C66": 23.4}, "density_g_per_cm3": 9.55, "hydrostatic_bulk_modulus_GPa": 38.8, "bulk_modulus_bounds_GPa": [38.8, 48.5], "shear_modulus_bounds_GPa": [21.2, 27.1], "universal_anisotropy_index": 1.7, "bulk_over_shear_modulus": 1.81, "young_moduli_along_x_y_z_GPa": [51.7, 92.2, 133], "linear_compressibilities_along_x_y_z_per_TPa": [15.9, 6.27, 3.62], "longitudinal_sound_speed_km_per_s": 2.82, "transverse_sound_speed_km_per_s": 1.59, "mean_sound_speed_km_per_s": 1.77, "debye_temperature_K": 205, "minimum_lattice_thermal_conductivity_W_per_m_K": 0.5}, "measured": ["Measured on Pb3O4 (P42/mbc): density 9.1 g/cm³ (298 K).", "Measured on Pb3O4 (P42/mbc): density 9.05 g/cm³ (powder)."], "structure": {"cell": {"a": 6.952, "b": 9.948, "c": 3.449}, "sites": [["Pb", "2a", 0, 0, 0], ["Pb", "4h", 0.0071, 0.3099, 0.5], ["O", "4g", 0.1495, 0.1906, 0], ["O", "4h", 0.1559, 0.9078, 0.5]], "relaxed_in": "r²SCAN", "starting_structure": "a calculated one from the Materials Project"}, "ground_state": {"method": "r²SCAN", "program": "dft", "energy_above_hull_meV_per_atom": 35, "magnetic_order": "none"}, "notes_on_the_results": {"notes": ["The remaining notes are on the crystal's structure and ground state.", "The crystal lies 35 meV per atom above another structure of this formula, a measured one (COD 9012124) in space group P4_2/mbc."]}, "run_times": {"this_property": ["r²SCAN relaxation in a fixed cell for the elastic constants, 7 runs (14 atoms, 72 k-points): from 17 s to 35 s (both of those: 6 steps) on 16 vCPUs, summing to 2.8 min."]}}